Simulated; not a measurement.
{"formula": "Na2MnSb2S6", "space_group": "C2/m", "property": "band gap", "method": {"name": "HSE06, without phonons or spin–orbit coupling", "program": "dft", "known_error": "In our tests HSE06 left no gap in two magnets that are measured to have one of about 1 eV or more."}, "notes": ["The calculation keeps the crystal's symmetry, so it could miss a gap that needs orbitals or charges to order, or atoms to pair.", "The remaining notes are on the crystal's structure and ground state.", "Without a U, r²SCAN can turn an insulating sulfide or selenide with moments into a metal, as r²SCAN did GaV₄S₈ in our tests, though most such metals had no gap in HSE06 either.", "r²SCAN can give a metal moments that are too large, or that the real one lacks, and can choose the wrong order."], "structure": {"cell": {"a": 6.631, "b": 11.21, "c": 7.107, "beta": 108.21}, "sites": [["Na", "4g", 0, 0.1721, 0], ["Mn", "2c", 0, 0, 0.5], ["Sb", "4h", 0, 0.3294, 0.5], ["S", "4i", 0.2149, 0, 0.2922], ["S", "8j", 0.2314, 0.1617, 0.7168]], "relaxed_in": "r²SCAN", "starting_structure": "a calculated one from the Alexandria database"}, "values": {"band_gap_eV": 0.0}, "ground_state": {"method": "r²SCAN", "program": "dft", "energy_above_hull_meV_per_atom": 83, "band_gap_eV": 0.0, "band_gap_with_spin_orbit_eV": 0.0, "magnetic_order": "ferromagnetic"}, "notes_on_the_results": {"notes": ["It isn't counted as a half-metal in HSE06: the minority spin has a gap of 1.78 eV, but the Fermi level lies at or beyond its lower edge."]}, "run_times": {"this_property": ["HSE06 single point with band energies, 2 runs (11 atoms, 63 k-points, bands at 14 k-points, spin-polarised): 34 to 52 s each on 16 vCPUs.", "PBEsol+U single point, 2 runs (11 atoms, 18 k-points, spin-polarised): 10 to 11 s each on 4 vCPUs (Intel Xeon).", "PBEsol+U search for the lowest filling of the orbitals (11 atoms, 18 k-points, spin-polarised, light settings): 13 s on 4 vCPUs (Intel Xeon).", "Together these used 25 vCPU-minutes."]}}